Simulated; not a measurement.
{"material": "Bi on In₂AsP(001)", "family": "semiconductors under one contact", "design": {"semiconductor": "In2AsP", "face": "(001)", "contact": "Bi"}, "name": "Bi on In₂AsP(001)", "semiconductor": "In2AsP", "semiconductor_face": "(001)", "contact": "Bi", "contact_structure": "arsenic type", "contact_space_group": "R-3m", "spin": "none, so any magnetic order is left out", "terminating_element": null, "segregated_element": null, "method": "Periodic cells of alternating semiconductor and contact, each with two interfaces and its own orientation of the contact, which takes the strain. The learned potential PET-MAD chose each cell's endings and arrangement. Our DFT code then relaxed all but the semiconductor's middle in r²SCAN (PAW, 480 eV). A barrier joins r²SCAN's Fermi level to the bulk's HSE06 band edges through the electrostatic potential in that middle, with spin–orbit coupling in the valence edge. It and the interface energy are means of the cell's two interfaces. The interface energy is against the bulk semiconductor and the strained contact, whose strain energy is the learned potential's, at the chemical potentials given, which are in the middle of any range that is left free, and against the pure element for any added atoms. That with no reservoir has each cell at the potentials that favour it least, of those that the two crystals allow with the difference between the two mixed elements held as given. A relaxation has settled once its forces are under 0.12 eV/Å and the next step promises under 0.03 eV, or once they are under 0.35 eV/Å and two steps have gained under 0.03 eV.", "check_against_measurements": {"summary": "The calculated electron barriers were compared with 84 published values, for cleanly laid metals and a few silicides on 16 semiconductors, and their difference between two semiconductors under one contact was 0.42 eV off (root mean square), or 0.38 eV without two partly finished cases. Diamond, SiC, GaN and ZnO were then set aside, as their barriers had been 0.6 to 1.2 eV off in separate checks of changing the contact, and on the other eleven it was 0.30 eV off, against 0.58 eV for predicting none, with barriers that were 0.16 eV too low on average, and nearly 0.4 eV on ZnS, ZnTe and CdTe. The difference between two contacts on one III–V crystal was worse than predicting none, and so was that between two nitrides or other such compounds on Si or Ge. On Ge, counting a later comparison, six of the seven contacts that were calculated under 0.35 eV measure 0.49 to 0.60. The ordered alloys, InAs, GaSb, AlSb, AlP, BP, BAs, BeTe, CdSe, the polar faces of CdS, compound contacts on any of these but Si and Ge, hole barriers, interface energies and the effect of changing the face are unchecked.", "properties": {"electron barrier": {"bar": "missed, with an error in a change of 0.42 eV, against a bar of 0.40 and 1.50 for predicting no change, once two partly finished cases are counted", "least_change_taken_as_resolved": "0.45 eV"}}, "failed": {"a barrier's change between two contacts on one III–V crystal": "an error in a change of 0.22 eV, against a bar of 0.40 and 0.17 for predicting no change", "a barrier's change between two nitrides or other such compounds on Si or Ge": "an error in a change of 0.36 eV, against a bar of 0.40 and 0.26 for predicting no change"}}, "notes": ["arsenic's chemical potential is against its layers as r²SCAN relaxed them, which lie much further apart than in grey arsenic", "every interface is clean and at 0 K; the search lets the outer 3 to 4 Å of each crystal mix, which for a reactive metal can take up most or all of the contact, as that may be only 11 Å thick", "the search is short and can miss the lowest arrangement, and the barriers have no image lowering or band bending", "the k-mesh is shifted to leave out the zone's centre, so states at a band's very edge aren't sampled; a negative barrier means that the Fermi level lies in the band, and its size is rough", "VASP supplied the band edges' small steps from the k-mesh to the true extrema, and the spin–orbit shift", "the two mixed elements' chemical potentials differ as the energies of formation of InAs and InP do, or as nearly as the contact allows", "In₂AsP is an ordered crystal, which stands for the alloy with equal parts"], "caution": "Some of these results are doubtful; see the notes after them.", "electron_barrier_eV": 0.18, "hole_barrier_eV": 0.57, "hse06_band_gap_eV": 0.75, "interface_energy_J_per_m2": 0.52, "interface_energy_with_no_reservoir_J_per_m2": 0.69, "values_are": "means over the cells", "cells_without_a_result": 0, "barrier_standard_error_eV": 0.1, "barrier_standard_error_is": "from the 0.14 eV by which such a contact's cells usually scatter", "chemical_potentials_against_the_elements_eV": {"In": -0.37, "As": -0.39, "P": -0.37, "Bi": 0.0}, "cells": [{"contact_face": "(10-11)", "contact_strains_percent": [-2.1, -6.2], "area_angstrom2": 72.2, "formula": "As20Bi28In40P16", "electron_barrier_eV": 0.15, "hole_barrier_eV": 0.6, "interface_energy_J_per_m2": 0.48, "rough_electron_barriers_at_the_semiconductors_upper_and_lower_faces_from_the_field_in_its_middle_eV": [0.09, 0.22], "k_mesh": [4, 4, 1], "largest_force_eV_per_angstrom": 0.092, "relaxation_settled": true, "thickest_mixed_layer_angstrom": 0.0, "contact_atoms": 28, "contact_atoms_over_3.6_angstrom_from_the_semiconductors": 20, "structure_from_the_learned_potential": {"lattice_angstrom": [[8.495, 0.0, 0.0], [0.0, 8.496, 0.0], [0.892, -0.915, 42.969]], "species": ["Bi", "Bi", "Bi", "Bi", "Bi", "Bi", "Bi", "Bi", "In", "In", "In", "In", "As", "As", "As", "As", "In", "In", "In", "In", "P", "P", "P", "P", "In", "In", "In", "In", "As", "As", "As", "As", "In", "In", "In", "In", "P", "P", "P", "P", "In", "In", "In", "In", "As", "As", "As", "As", "In", "In", "In", "In", "P", "P", "P", "P", "In", "In", "In", "In", "As", "As", "As", "As", "In", "In", "In", "In", "P", "P", "P", "P", "In", "In", "In", "In", "As", "As", "As", "As", "In", "In", "In", "In", "Bi", "Bi", "Bi", "Bi", "Bi", "Bi", "Bi", "Bi", "Bi", "Bi", "Bi", "Bi", "Bi", "Bi", "Bi", "Bi", "Bi", "Bi", "Bi", "Bi"], "cartesian_positions_angstrom": [[1.866, 0.056, -16.19], [1.88, 4.207, -16.27], [5.823, 6.351, -16.292], [6.386, 2.149, -15.744], [7.891, 8.172, -14.535], [7.929, 4.565, -14.547], [3.857, 2.138, -14.1], [3.662, 6.376, -14.166], [4.314, 0.006, -12.133], [4.298, 4.254, -12.116], [0.05, 3.547, -11.876], [0.052, 0.691, -11.872], [2.182, 4.266, -10.521], [2.197, 8.489, -10.53], [6.389, 8.499, -10.514], [6.391, 4.258, -10.519], [6.377, 6.378, -8.955], [6.34, 2.132, -8.943], [2.112, 6.381, -8.958], [2.152, 2.127, -8.952], [8.495, 6.372, -7.501], [8.495, 2.124, -7.501], [4.247, 6.372, -7.501], [4.247, 2.124, -7.501], [0.0, 0.0, -6.048], [8.495, 4.248, -6.048], [4.247, 0.0, -6.048], [4.247, 4.248, -6.048], [6.371, 8.496, -4.501], [6.371, 4.248, -4.501], [2.124, 8.496, -4.501], [2.124, 4.248, -4.501], [6.371, 6.372, -2.952], [6.371, 2.124, -2.952], [2.124, 6.372, -2.952], [2.124, 2.124, -2.952], [8.495, 6.372, -1.5], [8.495, 2.124, -1.5], [4.247, 6.372, -1.5], [4.247, 2.124, -1.5], [0.0, 0.0, -0.047], [8.495, 4.248, -0.047], [4.247, 0.0, -0.047], [4.247, 4.248, -0.047], [6.371, 8.496, 1.5], [6.371, 4.248, 1.5], [2.124, 8.496, 1.5], [2.124, 4.248, 1.5], [6.371, 6.372, 3.048], [6.371, 2.124, 3.048], [2.124, 6.372, 3.048], [2.124, 2.124, 3.048], [8.495, 6.372, 4.501], [8.495, 2.124, 4.501], [4.247, 6.372, 4.501], [4.247, 2.124, 4.501], [0.0, 0.0, 5.954], [8.495, 4.248, 5.954], [4.247, 0.0, 5.954], [4.247, 4.248, 5.954], [6.371, 8.496, 7.501], [6.371, 4.248, 7.501], [2.124, 8.496, 7.501], [2.124, 4.248, 7.501], [6.365, 6.373, 9.045], [6.363, 2.128, 9.041], [2.12, 6.368, 9.045], [2.122, 2.124, 9.044], [4.245, 2.162, 10.508], [-0.005, 2.083, 10.491], [-0.004, 6.327, 10.499], [4.243, 6.398, 10.511], [4.266, 0.041, 11.945], [-0.001, 8.453, 11.934], [4.267, 4.287, 11.968], [0.0, 4.195, 11.938], [6.38, 8.301, 13.506], [6.39, 4.067, 13.536], [2.126, 0.124, 13.497], [2.117, 4.335, 13.522], [6.351, 6.152, 15.122], [6.291, 1.9, 15.091], [1.908, 2.242, 15.107], [1.824, 6.493, 15.02], [4.092, 5.664, 16.965], [4.096, 1.26, 16.924], [8.364, 2.948, 17.101], [8.32, 7.464, 16.883], [1.067, 1.139, 19.248], [0.808, 5.423, 18.878], [5.118, 7.599, 19.024], [5.002, 3.395, 18.829], [7.067, 1.314, 20.978], [2.659, 3.331, 20.789], [6.97, 5.484, 20.832], [2.791, 7.274, 20.942], [8.144, 3.393, 22.92], [4.242, 5.44, 23.156], [8.093, 7.58, 22.79], [3.793, 1.184, 22.726], [5.784, 3.054, 24.786], [1.75, 5.492, 24.861], [5.731, 7.706, 24.706], [1.53, 1.212, 24.759]]}, "structure_relaxed_in_r2scan": {"lattice_angstrom": [[8.495, 0.0, 0.0], [0.0, 8.496, 0.0], [0.814, -0.962, 42.986]], "species": ["Bi", "Bi", "Bi", "Bi", "Bi", "Bi", "Bi", "Bi", "In", "In", "In", "In", "As", "As", "As", "As", "In", "In", "In", "In", "P", "P", "P", "P", "In", "In", "In", "In", "As", "As", "As", "As", "In", "In", "In", "In", "P", "P", "P", "P", "In", "In", "In", "In", "As", "As", "As", "As", "In", "In", "In", "In", "P", "P", "P", "P", "In", "In", "In", "In", "As", "As", "As", "As", "In", "In", "In", "In", "P", "P", "P", "P", "In", "In", "In", "In", "As", "As", "As", "As", "In", "In", "In", "In", "Bi", "Bi", "Bi", "Bi", "Bi", "Bi", "Bi", "Bi", "Bi", "Bi", "Bi", "Bi", "Bi", "Bi", "Bi", "Bi", "Bi", "Bi", "Bi", "Bi"], "cartesian_positions_angstrom": [[1.897, 0.099, -16.126], [1.897, 4.183, -16.224], [5.826, 6.362, -16.339], [6.437, 2.161, -15.706], [7.882, 8.17, -14.559], [7.926, 4.596, -14.558], [3.879, 2.131, -14.097], [3.638, 6.386, -14.197], [4.303, -0.005, -12.146], [4.292, 4.265, -12.143], [0.051, 3.534, -11.901], [0.045, 0.712, -11.886], [2.181, 4.27, -10.536], [2.188, 8.476, -10.542], [6.381, 8.486, -10.523], [6.384, 4.254, -10.532], [6.376, 6.368, -8.963], [6.334, 2.126, -8.961], [2.114, 6.375, -8.964], [2.156, 2.125, -8.97], [8.495, 6.372, -7.501], [8.495, 2.124, -7.501], [4.247, 6.372, -7.501], [4.247, 2.124, -7.501], [0.0, 0.0, -6.048], [8.495, 4.248, -6.048], [4.247, 0.0, -6.048], [4.247, 4.248, -6.048], [6.371, 8.496, -4.501], [6.371, 4.248, -4.501], [2.124, 8.496, -4.501], [2.124, 4.248, -4.501], [6.371, 6.372, -2.952], [6.371, 2.124, -2.952], [2.124, 6.372, -2.952], [2.124, 2.124, -2.952], [8.495, 6.372, -1.5], [8.495, 2.124, -1.5], [4.247, 6.372, -1.5], [4.247, 2.124, -1.5], [0.0, 0.0, -0.047], [8.495, 4.248, -0.047], [4.247, 0.0, -0.047], [4.247, 4.248, -0.047], [6.371, 8.496, 1.5], [6.371, 4.248, 1.5], [2.124, 8.496, 1.5], [2.124, 4.248, 1.5], [6.371, 6.372, 3.048], [6.371, 2.124, 3.048], [2.124, 6.372, 3.048], [2.124, 2.124, 3.048], [8.495, 6.372, 4.501], [8.495, 2.124, 4.501], [4.247, 6.372, 4.501], [4.247, 2.124, 4.501], [0.0, 0.0, 5.954], [8.495, 4.248, 5.954], [4.247, 0.0, 5.954], [4.247, 4.248, 5.954], [6.371, 8.496, 7.501], [6.371, 4.248, 7.501], [2.124, 8.496, 7.501], [2.124, 4.248, 7.501], [6.37, 6.373, 9.051], [6.368, 2.129, 9.049], [2.125, 6.367, 9.052], [2.124, 2.124, 9.051], [4.248, 2.167, 10.506], [-0.002, 2.096, 10.501], [-0.001, 6.339, 10.503], [4.25, 6.405, 10.509], [4.258, 0.047, 11.957], [0.006, 8.462, 11.954], [4.278, 4.292, 11.974], [0.017, 4.211, 11.962], [6.377, 8.341, 13.512], [6.396, 4.115, 13.548], [2.128, 0.18, 13.502], [2.139, 4.393, 13.529], [6.314, 6.202, 15.153], [6.208, 1.953, 15.1], [1.975, 2.326, 15.142], [1.857, 6.558, 15.049], [4.09, 5.722, 17.004], [4.052, 1.175, 16.864], [8.359, 2.89, 17.09], [8.316, 7.469, 16.872], [1.108, 1.116, 19.28], [0.761, 5.375, 18.834], [5.186, 7.564, 19.164], [4.956, 3.349, 18.748], [7.132, 1.328, 21.028], [2.657, 3.35, 20.752], [6.915, 5.4, 20.788], [2.812, 7.21, 20.978], [8.197, 3.369, 23.05], [4.254, 5.406, 23.221], [8.094, 7.511, 22.794], [3.794, 1.158, 22.697], [5.777, 2.981, 24.767], [1.77, 5.472, 24.936], [5.713, 7.725, 24.674], [1.493, 1.177, 24.708]]}}, {"contact_face": "(01-12)", "contact_strains_percent": [4.8, -3.0], "area_angstrom2": 90.2, "formula": "As25Bi38In50P20", "electron_barrier_eV": 0.2, "hole_barrier_eV": 0.55, "interface_energy_J_per_m2": 0.56, "rough_electron_barriers_at_the_semiconductors_upper_and_lower_faces_from_the_field_in_its_middle_eV": [0.13, 0.28], "k_mesh": [4, 4, 1], "largest_force_eV_per_angstrom": 0.059, "relaxation_settled": true, "thickest_mixed_layer_angstrom": 0.0, "contact_atoms": 38, "contact_atoms_over_3.6_angstrom_from_the_semiconductors": 25, "structure_from_the_learned_potential": {"lattice_angstrom": [[-8.495, 4.248, 0.0], [-4.247, -8.496, 0.0], [-0.067, -5.936, 44.725]], "species": ["Bi", "Bi", "Bi", "Bi", "Bi", "Bi", "Bi", "Bi", "In", "In", "In", "In", "In", "As", "As", "As", "As", "As", "In", "In", "In", "In", "In", "P", "P", "P", "P", "P", "In", "In", "In", "In", "In", "As", "As", "As", "As", "As", "In", "In", "In", "In", "In", "P", "P", "P", "P", "P", "In", "In", "In", "In", "In", "As", "As", "As", "As", "As", "In", "In", "In", "In", "In", "P", "P", "P", "P", "P", "In", "In", "In", "In", "In", "As", "As", "As", "As", "As", "In", "In", "In", "In", "In", "P", "P", "P", "P", "P", "In", "In", "In", "In", "In", "As", "As", "As", "As", "As", "In", "In", "In", "In", "In", "Bi", "Bi", "Bi", "Bi", "Bi", "Bi", "Bi", "Bi", "Bi", "Bi", "Bi", "Bi", "Bi", "Bi", "Bi", "Bi", "Bi", "Bi", "Bi", "Bi", "Bi", "Bi", "Bi", "Bi", "Bi", "Bi", "Bi", "Bi", "Bi", "Bi"], "cartesian_positions_angstrom": [[-6.9, -6.227, -14.873], [-11.136, -4.133, -14.648], [-9.057, 0.013, -14.802], [-6.18, 0.97, -14.886], [-1.729, -1.357, -14.766], [-3.95, -5.479, -14.749], [-8.134, -3.426, -14.539], [-4.683, -1.758, -14.107], [-4.282, -4.189, -12.091], [-4.252, 0.5, -12.063], [-8.444, 3.42, -11.869], [-8.469, -4.968, -11.975], [-8.526, 0.554, -11.919], [-10.573, -4.25, -10.525], [-6.375, -4.266, -10.516], [-2.099, 0.042, -10.564], [-2.178, -4.212, -10.506], [-6.372, 0.012, -10.512], [-6.371, 2.128, -8.933], [-10.62, -2.116, -8.968], [-6.344, -6.376, -8.948], [-6.376, -2.12, -8.97], [-2.147, -2.069, -8.957], [-8.495, -6.372, -7.501], [-8.495, -2.124, -7.501], [-4.247, -6.372, -7.501], [-4.247, -2.124, -7.501], [-8.495, 2.124, -7.501], [-8.495, -4.248, -6.048], [-8.495, 0.0, -6.048], [-4.247, -4.248, -6.048], [-4.247, 0.0, -6.048], [0.0, 0.0, -6.048], [-10.618, -4.248, -4.501], [-10.618, 0.0, -4.501], [-6.371, -4.248, -4.501], [-6.371, 0.0, -4.501], [-2.124, 0.0, -4.501], [-6.371, 2.124, -2.952], [-10.618, -2.124, -2.952], [-6.371, -6.372, -2.952], [-6.371, -2.124, -2.952], [-2.124, -2.124, -2.952], [-8.495, -6.372, -1.5], [-8.495, -2.124, -1.5], [-4.247, -6.372, -1.5], [-4.247, -2.124, -1.5], [-8.495, 2.124, -1.5], [-8.495, -4.248, -0.047], [-8.495, 0.0, -0.047], [-4.247, -4.248, -0.047], [-4.247, 0.0, -0.047], [0.0, 0.0, -0.047], [-10.618, -4.248, 1.5], [-10.618, 0.0, 1.5], [-6.371, -4.248, 1.5], [-6.371, 0.0, 1.5], [-2.124, 0.0, 1.5], [-6.371, 2.124, 3.048], [-10.618, -2.124, 3.048], [-6.371, -6.372, 3.048], [-6.371, -2.124, 3.048], [-2.124, -2.124, 3.048], [-8.495, -6.372, 4.501], [-8.495, -2.124, 4.501], [-4.247, -6.372, 4.501], [-4.247, -2.124, 4.501], [-8.495, 2.124, 4.501], [-8.495, -4.248, 5.954], [-8.495, 0.0, 5.954], [-4.247, -4.248, 5.954], [-4.247, 0.0, 5.954], [0.0, 0.0, 5.954], [-10.618, -4.248, 7.501], [-10.618, 0.0, 7.501], [-6.371, -4.248, 7.501], [-6.371, 0.0, 7.501], [-2.124, 0.0, 7.501], [-6.365, 2.124, 9.051], [-10.6, -2.125, 9.05], [-6.377, -6.368, 9.035], [-6.396, -2.122, 9.056], [-2.138, -2.127, 9.037], [-8.508, 2.106, 10.482], [-4.257, -2.14, 10.492], [-4.247, -6.356, 10.472], [-4.232, 2.127, 10.509], [-8.502, -2.134, 10.553], [-12.754, -4.24, 11.878], [-4.23, -0.014, 11.928], [-8.532, 0.019, 11.981], [-8.46, -4.273, 12.008], [-4.269, -4.256, 11.95], [-2.094, -0.046, 13.478], [-6.356, -0.005, 13.47], [-10.667, -4.313, 13.465], [-6.322, -4.287, 13.602], [-2.186, -4.23, 13.564], [-6.292, -6.485, 15.128], [-6.463, 2.085, 15.092], [-6.343, -2.097, 15.096], [-10.502, -2.194, 14.981], [-2.199, -2.101, 15.182], [-4.302, 3.052, 16.797], [-4.165, -6.929, 17.06], [-4.232, -0.644, 16.714], [-8.546, 1.0, 16.84], [-8.479, -2.213, 17.064], [-4.464, -4.053, 17.955], [-7.21, -1.819, 20.47], [-9.122, -6.151, 19.693], [-2.436, -3.977, 20.287], [-5.113, -8.154, 19.868], [-10.15, -2.678, 20.358], [-8.168, 1.778, 19.737], [-6.349, -4.732, 20.314], [-3.834, -0.576, 19.766], [-6.126, -5.123, 23.436], [-4.033, -0.851, 23.443], [-10.413, -3.003, 23.388], [-8.287, 1.246, 23.436], [-9.152, -5.831, 23.356], [-7.034, -1.574, 23.519], [-4.937, -7.972, 23.342], [-2.826, -3.691, 23.444], [-5.09, -8.257, 26.452], [-2.929, -4.049, 26.761], [-9.319, -6.154, 26.436], [-7.23, -1.879, 26.988], [-3.84, -0.529, 26.522], [-5.968, -4.749, 26.777], [-8.108, 1.63, 26.489], [-10.228, -2.68, 26.901]]}, "structure_relaxed_in_r2scan": {"lattice_angstrom": [[-8.495, 4.248, 0.0], [-4.247, -8.496, 0.0], [-0.112, -5.94, 44.732]], "species": ["Bi", "Bi", "Bi", "Bi", "Bi", "Bi", "Bi", "Bi", "In", "In", "In", "In", "In", "As", "As", "As", "As", "As", "In", "In", "In", "In", "In", "P", "P", "P", "P", "P", "In", "In", "In", "In", "In", "As", "As", "As", "As", "As", "In", "In", "In", "In", "In", "P", "P", "P", "P", "P", "In", "In", "In", "In", "In", "As", "As", "As", "As", "As", "In", "In", "In", "In", "In", "P", "P", "P", "P", "P", "In", "In", "In", "In", "In", "As", "As", "As", "As", "As", "In", "In", "In", "In", "In", "P", "P", "P", "P", "P", "In", "In", "In", "In", "In", "As", "As", "As", "As", "As", "In", "In", "In", "In", "In", "Bi", "Bi", "Bi", "Bi", "Bi", "Bi", "Bi", "Bi", "Bi", "Bi", "Bi", "Bi", "Bi", "Bi", "Bi", "Bi", "Bi", "Bi", "Bi", "Bi", "Bi", "Bi", "Bi", "Bi", "Bi", "Bi", "Bi", "Bi", "Bi", "Bi"], "cartesian_positions_angstrom": [[-6.894, -6.256, -14.906], [-11.145, -4.092, -14.608], [-9.025, -0.019, -14.852], [-6.134, 1.019, -14.878], [-1.731, -1.384, -14.731], [-3.936, -5.427, -14.794], [-8.122, -3.44, -14.533], [-4.696, -1.763, -14.091], [-4.277, -4.21, -12.088], [-4.262, 0.513, -12.036], [-8.46, 3.385, -11.86], [-8.477, -4.993, -12.0], [-8.529, 0.502, -11.987], [-10.584, -4.243, -10.539], [-6.383, -4.277, -10.522], [-2.101, 0.037, -10.546], [-2.166, -4.221, -10.511], [-6.386, -0.005, -10.513], [-6.373, 2.128, -8.948], [-10.616, -2.126, -8.967], [-6.339, -6.38, -8.947], [-6.38, -2.132, -8.974], [-2.151, -2.078, -8.958], [-8.495, -6.372, -7.501], [-8.495, -2.124, -7.501], [-4.247, -6.372, -7.501], [-4.247, -2.124, -7.501], [-8.495, 2.124, -7.501], [-8.495, -4.248, -6.048], [-8.495, 0.0, -6.048], [-4.247, -4.248, -6.048], [-4.247, 0.0, -6.048], [0.0, 0.0, -6.048], [-10.618, -4.248, -4.501], [-10.618, 0.0, -4.501], [-6.371, -4.248, -4.501], [-6.371, 0.0, -4.501], [-2.124, 0.0, -4.501], [-6.371, 2.124, -2.952], [-10.618, -2.124, -2.952], [-6.371, -6.372, -2.952], [-6.371, -2.124, -2.952], [-2.124, -2.124, -2.952], [-8.495, -6.372, -1.5], [-8.495, -2.124, -1.5], [-4.247, -6.372, -1.5], [-4.247, -2.124, -1.5], [-8.495, 2.124, -1.5], [-8.495, -4.248, -0.047], [-8.495, 0.0, -0.047], [-4.247, -4.248, -0.047], [-4.247, 0.0, -0.047], [0.0, 0.0, -0.047], [-10.618, -4.248, 1.5], [-10.618, 0.0, 1.5], [-6.371, -4.248, 1.5], [-6.371, 0.0, 1.5], [-2.124, 0.0, 1.5], [-6.371, 2.124, 3.048], [-10.618, -2.124, 3.048], [-6.371, -6.372, 3.048], [-6.371, -2.124, 3.048], [-2.124, -2.124, 3.048], [-8.495, -6.372, 4.501], [-8.495, -2.124, 4.501], [-4.247, -6.372, 4.501], [-4.247, -2.124, 4.501], [-8.495, 2.124, 4.501], [-8.495, -4.248, 5.954], [-8.495, 0.0, 5.954], [-4.247, -4.248, 5.954], [-4.247, 0.0, 5.954], [0.0, 0.0, 5.954], [-10.618, -4.248, 7.501], [-10.618, 0.0, 7.501], [-6.371, -4.248, 7.501], [-6.371, 0.0, 7.501], [-2.124, 0.0, 7.501], [-6.367, 2.123, 9.057], [-10.594, -2.126, 9.053], [-6.377, -6.369, 9.037], [-6.387, -2.122, 9.062], [-2.134, -2.128, 9.042], [-8.509, 2.113, 10.492], [-4.251, -2.134, 10.498], [-4.245, -6.351, 10.466], [-4.233, 2.128, 10.511], [-8.496, -2.135, 10.556], [-12.775, -4.226, 11.887], [-4.229, -0.008, 11.946], [-8.517, 0.017, 11.994], [-8.452, -4.275, 12.018], [-4.262, -4.258, 11.95], [-2.1, -0.031, 13.507], [-6.349, 0.001, 13.495], [-10.676, -4.321, 13.454], [-6.31, -4.304, 13.599], [-2.181, -4.212, 13.567], [-6.302, -6.479, 15.191], [-6.466, 2.102, 15.13], [-6.334, -2.118, 15.105], [-10.442, -2.193, 14.946], [-2.216, -2.088, 15.211], [-4.294, 3.096, 16.792], [-4.12, -6.962, 17.078], [-4.258, -0.682, 16.728], [-8.56, 0.987, 16.823], [-8.482, -2.246, 17.064], [-4.468, -4.082, 18.022], [-7.216, -1.82, 20.521], [-9.129, -6.193, 19.659], [-2.402, -3.948, 20.303], [-5.117, -8.129, 19.832], [-10.149, -2.661, 20.389], [-8.148, 1.796, 19.678], [-6.387, -4.764, 20.331], [-3.805, -0.587, 19.8], [-6.095, -5.102, 23.442], [-4.027, -0.827, 23.383], [-10.371, -2.972, 23.423], [-8.285, 1.244, 23.382], [-9.15, -5.822, 23.284], [-7.063, -1.599, 23.557], [-4.922, -7.962, 23.317], [-2.858, -3.688, 23.425], [-5.089, -8.259, 26.395], [-2.935, -4.028, 26.777], [-9.3, -6.125, 26.339], [-7.257, -1.864, 27.06], [-3.844, -0.535, 26.454], [-5.983, -4.724, 26.804], [-8.108, 1.621, 26.414], [-10.257, -2.692, 26.958]]}}], "notes_on_the_results": {"notes": ["at electron barriers under 0.10 eV the Fermi level is inside r²SCAN's own conduction band, whose electrons may hold the barrier up", "the search could add or remove atoms at the chemical potentials given, as if from a reservoir, and the interface energy includes what that gained; had the two crystals been their only source, with pure elements left over or the alloy's proportions shifted, the same cells would give 0.69 J/m², or less if those elements reacted in turn", "along (001) this ordered alloy is a stack of pure planes, and the search tried only three of each face's four endings, so which parent compound's layer meets the contact, and a surplus of up to a plane, may come from that limit or from only a slight preference"]}, "run_times": ["structure search with the learned potential PET-MAD, 2 runs (104 to 133 atoms): 450 to 542 s each on 16 vCPUs (Intel Xeon).", "r²SCAN relaxation in our DFT code, 2 runs (104 to 133 atoms): 128 to 172 s each on 16 vCPUs (Intel Xeon).", "r²SCAN single point in our DFT code (104 atoms): 959 s on 16 vCPUs (Intel Xeon).", "r²SCAN single point in our DFT code (133 atoms): 171 s on 60 vCPUs (AMD EPYC)."]}